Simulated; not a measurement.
{"formula": "ZrCo4Si2", "space_group": "P4_2/mnm", "property": "orbital make-up of the electronic states", "method": {"name": "r²SCAN, with Löwdin's projections of the states", "program": "our DFT code", "known_error": "In our tests on 61 crystals, our DFT code and VASP agreed within 0.05 eV on a centre and 1 point on a share nine times in ten, but another choice of orbitals often changes a share by 10 to 60% of itself, and typically moves a centre by 0.1 eV, or by 0.3 for an early metal's d and 0.7 for a metal's p."}, "notes": ["Our DFT code projects the states on free atoms' orbitals, made orthogonal by Löwdin's method, and our own script averages over energy, so counts and shares are approximate.", "A shell's centre is the mean energy of the middle 80% of its filled states, over all its element's atoms, and its marks are the means around their 10% and 90% points. Its count includes its share of the bonds, so a formally empty shell has one too.", "Energies are from the Fermi level, and states are counted down to −12 eV, or −17 for Zr 4d and Si 3p. A shell may have gaps between its marks, so its centre is a mean and needn't be a level. Weight in a distant band can pull a mark far out, and the centre too.", "Densities of states are of both spins, and are converged to about 5%, except beside narrow peaks and in dips. Those at the Fermi level are averaged over about 0.1 eV, so beside a steep edge they take in its tail.", "The rest of the states lies in shells that aren't named, such as most elements' outer s, or in no orbital, as between the atoms. Most metals' empty p shells aren't projected on, so their neighbours' counts and shares take in part of that weight.", "The remaining notes are on the crystal's structure and ground state.", "r²SCAN puts the magnetic metals Cr, Fe and Co too low in energy beside many of their compounds, so one that has been made can seem unstable, most of all where that element is among its competing phases.", "r²SCAN can give a metal moments that are too large, or that the real one lacks, and can choose the wrong order."], "values": {"filled_shells": {"Zr 4d": {"electrons_per_atom": 3.2, "centre_eV": -2.7, "lower_mark_eV": -7.1, "upper_mark_eV": -0.5}, "Co 3d": {"electrons_per_atom": 7.8, "centre_eV": -2.6, "lower_mark_eV": -4.7, "upper_mark_eV": -0.9}, "Si 3p": {"electrons_per_atom": 3.2, "centre_eV": -4.07, "lower_mark_eV": -6.3, "upper_mark_eV": -1.2}}, "states_at_the_fermi_level_per_eV_per_atom": 0.71, "mean_states_per_eV_per_atom_in_ranges_from_the_fermi_level": {"−1.5 to 0 eV": 0.9, "−0.3 to 0 eV": 0.62, "0 to 0.3 eV": 0.86, "0 to 1.5 eV": 0.75}, "shares_at_the_fermi_level_percent": {"Co 3d": 70, "Zr 4d": 15, "Si 3p": 9, "the rest": 6}, "states_at_the_fermi_level_per_eV_per_atom_of_its_element": {"Zr 4d": 0.73, "Co 3d": 0.87, "Si 3p": 0.22}}, "structure": {"cell": {"a": 6.867, "c": 3.751}, "sites": [["Zr", "2a", 0, 0, 0], ["Co", "8i", 0.1515, 0.5919, 0], ["Si", "4f", 0.2848, 0.2848, 0]], "relaxed_in": "r²SCAN", "starting_structure": "a calculated one from the Alexandria database"}, "ground_state": {"method": "r²SCAN", "program": "our DFT code", "energy_above_hull_meV_per_atom": 54, "magnetic_order": "ferromagnetic"}, "notes_on_the_results": {"notes": ["Within 1.5 eV of the Fermi level the density of states, per eV and atom and averaged over about 0.1 eV, is highest (1.33) at −1.15 eV. Within 1.5 eV of the Fermi level it is lowest (0.47) at the upper end of that range."]}, "run_times": {"this_property": ["Our DFT code, r²SCAN single point with density of states (14 atoms, 250 k-points, 1,800-point k-mesh for the density of states, spin-polarised): 57 s on 16 vCPUs (AMD EPYC)."]}}